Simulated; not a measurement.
{"formula": "CuCrO3", "space_group": "P-1", "property": "relaxed structure and formation energy", "method": {"name": "r²SCAN+U (U = 3 eV on Cu and 1 eV on Cr)", "program": "dft", "known_error": "On oxides, oxysalts and halides of mono- and divalent Cu in our tests, each left out of the fit of its elements' energies, it missed measured formation enthalpies by 0.02 eV per atom on average. Its competing phases and elements may have used any of our builds. Put on one zero, their energies agreed within 0.13 meV per atom in nine of ten, but about one magnetic run in fifty ended in another state."}, "notes": ["A learned potential took the relaxation's first steps, and DFT finished it. No distortion of lower symmetry was looked for, except any that an order of spins or orbitals brings, so the crystal may be unstable against one.", "The hull is built from a list of measured and predicted phases of these elements, in the same method. Most of those were relaxed by a learned potential and then loosely by DFT, which in a few left the potential's cell as it was.", "The energies of the metals with a U, and of O₂, F₂ and Cl₂, each have a shift that is fitted to measured formation enthalpies.", "A label such as O1 counts that element's sites, in the structure's order.", "The formation energy is relative to Cu's fitted energy, Cr's fitted energy and O₂'s fitted energy.", "In our tests on ten oxides and oxychlorides of divalent Cu, the gap in r²SCAN with a U missed measured ones by 0.4 eV on average, and was from 1.0 too narrow to 0.4 too wide.", "r²SCAN+U can choose the wrong magnetic order, or give one to a crystal that really has none."], "caution": "Some of these results are doubtful; see the notes after them.", "structure": {"cell": {"a": 2.97, "b": 5.472, "c": 6.975, "alpha": 69.21, "beta": 72.76, "gamma": 79.63}, "sites": [["Cu", "2i", 0.2241, 0.307, 0.1609], ["Cr", "2i", 0.2276, 0.289, 0.6789], ["O", "2i", 0.062, 0.6914, 0.0567], ["O", "2i", 0.2604, 0.9309, 0.2947], ["O", "2i", 0.3538, 0.428, 0.378]], "relaxed_in": "r²SCAN+U (U = 3 eV on Cu and 1 eV on Cr)", "before_relaxation": {"source": "a calculated one from the Alexandria database", "space_group": "P-1", "cell": {"a": 3.078, "b": 5.309, "c": 7.177, "alpha": 68.88, "beta": 79.1, "gamma": 83.45}, "sites": [["Cu", "2i", 0.1969, 0.3201, 0.1675], ["Cr", "2i", 0.2004, 0.2834, 0.6792], ["O", "2i", 0.0507, 0.6939, 0.0466], ["O", "2i", 0.2635, 0.9528, 0.297], ["O", "2i", 0.3265, 0.4334, 0.3736]]}}, "values": {"formation_energy_eV_per_atom": -1.487, "energy_above_hull_meV_per_atom": 85, "band_gap_eV": 0.15, "gap_is_direct": false, "least_direct_gap_eV": 0.27, "density_g_per_cm3": 5.39, "volume_Å3_per_atom": 10.08, "magnetic_order": "ferrimagnetic", "kind_of_order_is_decided_in_this_method": false, "net_moment_μB_per_formula_unit": 1.0, "dimensions_of_bonding": 3, "is_polar": false, "nearest_neighbours_Å": {"Cr–O": 1.77, "Cu–O": 1.93}, "neighbours": {"Cu": "6 O (5 at 1.93 to 2.21 and 1 at 2.68 Å) [CuO₆ octahedron, uneven bonds, angles 70 to 101°]", "Cr": "6 O at 1.77 to 2.13 Å [CrO₆ octahedron, uneven bonds, angles 76 to 106°]", "O1": "1 Cr at 1.82 Å and 3 Cu (1 at 1.94, 1 at 1.99 and 1 at 2.21 Å)", "O2": "2 Cr at 1.77 and 1.97 Å and 1 Cu at 1.93 Å", "O3": "3 Cr (1 at 1.90, 1 at 2.02 and 1 at 2.13 Å) and 2 Cu at 2.01 and 2.68 Å"}, "shortest_distances_of_other_pairs_Å": {"Cu–Cr": 2.78, "Cu–Cu": 2.81, "Cr–Cr": 2.97}, "lowest_mixture_of_other_formulas": [{"formula": "CrO2", "space_group": "P4_2/mnm", "share_of_atoms": 0.6, "formation_energy_eV_per_atom": -2.077, "structure_is_from": "the Materials Project"}, {"formula": "CuO", "space_group": "C2/c", "share_of_atoms": 0.4, "formation_energy_eV_per_atom": -0.813, "structure_is_from": "the Materials Project"}], "energy_above_that_mixture_meV_per_atom": 85}, "notes_on_the_results": {"notes": ["Through its 6 O, Cu shares a face with 1 Cr, edges with 4 Cu, and corners with 8 Cr. Through its 6 O, Cr shares a face with 1 Cu, edges with 4 Cr, and corners with 8 Cu.", "Another structure of this formula, one from Alexandria in space group R-3, lies 16 meV per atom below the crystal. That structure has a formation energy of −1.503 eV per atom and 9.5 Å³ per atom, and is listed with 10 atoms in its primitive cell. On its own mesh of k-points, that structure's gap is 0.2 eV in r²SCAN+U (a full calculation may find another magnetic order, and a gap that differs by about 1 eV).", "The magnetic order is undecided, since the lowest states are too close to rank with confidence.", "Occupations of the d shells' natural orbitals, out of 1 for each spin, with U = 1 eV on Cr and 3 eV on Cu: Cu, majority 1.00 × 2, 0.99 × 2, 0.98 and minority 0.99 × 3, 0.97, 0.40; Cr, majority 0.97, 0.95, 0.45, 0.42, 0.35 and minority 0.32, 0.29, 0.23, 0.14, 0.12.", "The electrons with a U may settle in several states, and this is the lowest that a search found in this cell.", "The band gap is indirect, from the zone-boundary point k = (0, 0, 0.5) to the zone-boundary point k = (0, 0.5, 0.5). Both edges of the gap belong to the majority spin. The least direct gap within one spin lies at a point near k = (−0.08, 0.35, 0.46). Here k is in the reciprocal axes of the conventional cell."]}, "run_times": {"relaxation_and_ground_state": ["The learned potential PET-OMat, first guess at the structure, which DFT may not use (10 atoms): 8 s on 4 vCPUs (Intel Xeon).", "r²SCAN+U single point, 12 runs (10 atoms): from 13 s (72 k-points, spin-polarised, light settings) to 33 s (96 k-points, spin-polarised) on 4 vCPUs (Intel Xeon), summing to 4.8 min.", "r²SCAN+U single point, 53 runs (spin-polarised): from 5 s (10 atoms, 192 k-points, light settings) to 47 s (10 atoms, 288 k-points, light settings) on 16 vCPUs, summing to 18 min.", "r²SCAN+U search for the lowest filling of the orbitals, 2 runs (10 atoms, 30 k-points, spin-polarised, light settings): 12 to 47 s each on 4 vCPUs (Intel Xeon).", "r²SCAN+U relaxation, 7 runs: from 17 s (10 atoms, 180 k-points, spin-polarised, 2 steps) to 54 s (10 atoms, 180 k-points, 20 steps) on 16 vCPUs, summing to 4.3 min.", "r²SCAN+U single point with band energies, 3 runs (10 atoms, 455 k-points, spin-polarised): from 18 s (bands at 683 k-points) to 29 s (bands at 60 k-points) on 16 vCPUs, summing to 66 s.", "Together these used 6.7 vCPU-hours."]}}